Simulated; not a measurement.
{"reaction": "Fe(iPr-amd)2 + H2O → Fe(OH)(iPr-amd) + HiPr-amd", "what": "Exchange of iPr-amd in bis(N,N'-diisopropylacetamidinato)iron with H2O, in the gas", "ligands": {"iPr-amd": "N,N'-diisopropylacetamidinato", "OH": "hydroxo"}, "about": "Each species is calculated as one uncharged molecule in vacuum, in its lowest form found, whatever its form in a real solid, liquid or vapour. Molecules are chosen to fill series, and some have never been made.", "series": ["Exchange of iPr-amd in M(iPr-amd)2 with H2O, in the gas", "Exchange of X in FeX2 with H2O, in the gas", "Exchange of iPr-amd in Fe(iPr-amd)2 with a co-reactant, in the gas"], "method": {"program": "The DFT code, in Gaussian basis sets, with all electrons and scalar relativity (X2C).", "structures": "Shapes, conformers and spins were searched with the learned potential OrbMol-v2. The lowest few of each spin were then relaxed in PBE0-D3(BJ), which also gave the harmonic vibrations. That used x2c-TZVPPall on C and H, and the energies' basis on other atoms.", "energies": "Single points on those structures, each with a search for lower electronic states, in x2c-TZVPPall (quadruple zeta from K on) with added diffuse functions, and with no counterpoise correction. Open shells are unrestricted, and so is a singlet where that lowers it. Each species has the spin that is lowest in ωB97M-V, which is the main method. ωB97M(2) is a double hybrid. Its second-order term can fail badly for a partly filled d shell, above all in the first row.", "thermal_terms": "An ideal gas at 1 bar, of rigid rotors with PBE0-D3(BJ)'s unscaled harmonic vibrations. The entropy of modes under about 100 cm⁻¹ is damped by Grimme's formula. Only one conformer counts, so entropies and free energies of floppy molecules are rough. All the methods share these terms, and the spin–orbit shift.", "charges_and_bond_orders": "Intrinsic charges and spin populations come from the DFT code's own form of intrinsic atomic orbitals, and bond orders are Wiberg–Mayer indices in similar orbitals.", "spin_orbit_coupling": "Only degenerate radicals' first-order lowering is counted, from their PBE0 orbitals, or for a free atom from the DFT code's built-in PBE atom."}, "check_against_measurements": "This reaction counts as unchecked, as the check had too few cases like it. On 30 measured exchange enthalpies (nearly all the mean, per ligand, of replacing all of a centre's halides, methyls or hydrides with HF or water), ωB97M-V is off by a mean of 5 kJ/mol (11%), and passes the marks that were set beforehand.", "check_of_the_search": "Of 139 random reactions that were searched again, with 2.5 times the effort and other random starts, 0 of 263 species and 2 of 32 saddles came out over 4 kJ/mol lower. The largest fall in a barrier was 41 kJ/mol (13%). The reaction enthalpies moved by a mean of 0.1 kJ/mol (0.04%). That leaves out 1 whose repeat hadn't ended.", "products_less_reactants": {"enthalpy_at_298_K_kJ_per_mol": {"ωB97M-V": 45.6, "PBE0-D3(BJ)": 46.2, "r²SCAN-D4": 41.0, "ωB97M(2)": 51.6}, "agreement": "The 4 values agree on its sign. They span 11 kJ/mol, or 23% of ωB97M-V's.", "its_parts_kJ_per_mol": {"ωB97M-V electronic energy": 43.3, "spin–orbit shift": 0.0, "PBE0-D3(BJ) zero-point energy": 6.2, "heating to 298 K": -3.9}, "PBE0-D3(BJ)_entropy_at_298_K_J_per_mol_K": 73, "ωB97M-V_Gibbs_energy_at_1_bar_kJ_per_mol": {"298 K": 24, "500 K": 7, "700 K": -10}, "D3(BJ)_dispersion's_part_of_PBE0's_value_kJ_per_mol": 21.8}, "barrier": {"path": "One step, in the reactant's spin, in which one molecule of the co-reactant binds to the centre, and passes a hydrogen to the leaving ligand's donor atom. No other mechanism was searched, and one may be faster. Any complex of the two reactants isn't calculated here. Where a Lewis acid meets a base such as NH3 or H2O, the barrier from their complex can be higher by 100 kJ/mol or more.", "no_result": "In 32 tries the learned potential OrbMol-v2 found no saddle point that joins these reactants and products. That doesn't show that there is none."}, "species": [{"species": "Fe(iPr-amd)2", "name": "bis(N,N'-diisopropylacetamidinato)iron", "formula": "C16H34FeN4", "spin": "quintet", "⟨S²⟩_in_ωB97M-V": 6.017, "spins_tried": ["singlet", "triplet", "quintet"], "electronic_energies_of_other_low_spins_over_this_one_kJ_per_mol": {"triplet": {"ωB97M-V": 45.3, "PBE0-D3(BJ)": 59.5, "r²SCAN-D4": 41.4, "ωB97M(2)": 22.2}}, "starts_relaxed": {"by the learned potential": 70, "by DFT, until clearly higher": 5}, "in_PBE0-D3(BJ)": {"bonds_to_the_centre": [{"ligand": "iPr-amd", "count": 2, "binds": "by 2 of its 2 possible donor atoms", "distances_Å": {"Fe–N": [2.032, 2.037]}, "sum_of_those_bonds'_orders": 0.7, "ligand's_intrinsic_charge_e": -0.6}], "angles_degrees": {"N–Fe–N": [66, 130, 140]}, "centre's_charge_e": {"intrinsic": 1.2, "Bader": 1.3}, "centre's_intrinsic_spin_population": 3.67, "dipole_moment_D": 0.05, "highest_filled_level_eV": -4.99, "orbital_gap_eV": 4.72, "zero_point_energy_kJ_per_mol": 1279.6, "entropy_at_298_K_J_per_mol_K": 762, "strongest_harmonic_infrared_bands_[cm⁻¹,km/mol]": [[1460, 202], [1541, 190], [1565, 1090], [3039, 186], [3119, 392]], "atoms_Å": "Fe 0.000 0.000 0.000; C 1.042 0.381 -3.492; C 1.595 1.414 -2.524; C 3.087 1.200 -2.296; N 0.859 1.323 -1.289; C 0.757 2.294 -0.393; C 1.227 3.702 -0.604; N 0.191 1.885 0.734; C -0.200 2.766 1.804; C -0.040 2.034 3.126; C -1.638 3.241 1.620; H 1.153 -0.622 -3.071; H 1.569 0.414 -4.447; H -0.020 0.553 -3.671; H 1.455 2.403 -2.982; H 3.644 1.245 -3.235; H 3.493 1.954 -1.620; H 3.254 0.219 -1.843; H 2.007 3.948 0.119; H 1.625 3.852 -1.604; H 0.406 4.404 -0.447; H 0.452 3.650 1.827; H -0.337 2.665 3.966; H -0.663 1.137 3.132; H 0.996 1.722 3.271; H -2.310 2.379 1.600; H -1.947 3.902 2.432; H -1.757 3.777 0.676; C -2.973 -0.718 -2.017; C -2.764 -1.617 -0.810; C -3.797 -1.322 0.272; N -1.424 -1.421 -0.320; C -0.749 -2.292 0.417; C -1.194 -3.696 0.698; N 0.379 -1.785 0.894; C 1.385 -2.558 1.576; C 2.411 -3.105 0.589; C 2.055 -1.682 2.621; H -3.979 -0.835 -2.426; H -2.837 0.328 -1.732; H -2.248 -0.950 -2.799; H -2.902 -2.655 -1.144; H -3.665 -1.982 1.131; H -3.682 -0.293 0.620; H -4.815 -1.448 -0.104; H -0.428 -4.407 0.384; H -1.343 -3.833 1.771; H -2.122 -3.938 0.188; H 0.922 -3.409 2.095; H 3.184 -3.686 1.098; H 2.892 -2.277 0.062; H 1.937 -3.744 -0.159; H 2.511 -0.813 2.139; H 1.324 -1.317 3.344; H 2.835 -2.229 3.155"}}, {"species": "H2O", "name": "water", "formula": "H2O", "smiles": "O", "spin": "singlet"}, {"species": "Fe(OH)(iPr-amd)", "name": "(N,N'-diisopropylacetamidinato)(hydroxo)iron", "formula": "C8H18FeN2O", "spin": "quintet", "⟨S²⟩_in_ωB97M-V": 6.015, "spins_tried": ["singlet", "triplet", "quintet"], "starts_relaxed": {"by the learned potential": 46, "by DFT, until clearly higher": 5}, "in_PBE0-D3(BJ)": {"bonds_to_the_centre": [{"ligand": "OH", "count": 1, "distances_Å": {"Fe–O": 1.804}, "bond_order": 0.64, "relaxed_force_constant_N_per_m": 315, "ligand's_intrinsic_charge_e": -0.66}, {"ligand": "iPr-amd", "count": 1, "binds": "by 2 of its 2 possible donor atoms", "distances_Å": {"Fe–N": [2.022, 2.033]}, "sum_of_those_bonds'_orders": 0.72, "ligand's_intrinsic_charge_e": -0.57}], "angles_degrees": {"N–Fe–N": [66], "N–Fe–O": [140, 154]}, "centre's_charge_e": {"intrinsic": 1.23, "Bader": 1.3}, "centre's_intrinsic_spin_population": 3.7, "dipole_moment_D": 3.91, "highest_filled_level_eV": -5.73, "orbital_gap_eV": 4.59, "zero_point_energy_kJ_per_mol": 673.1, "entropy_at_298_K_J_per_mol_K": 557, "strongest_harmonic_infrared_bands_[cm⁻¹,km/mol]": [[556, 162], [677, 131], [1362, 124], [1534, 156], [1562, 586]], "atoms_Å": "Fe 0.000 0.000 0.000; O 1.228 -1.319 0.079; H 1.885 -1.510 -0.586; C -1.548 -0.144 3.299; C -2.367 0.579 2.244; C -3.637 -0.197 1.914; N -1.546 0.768 1.073; C -1.757 1.678 0.134; C -2.842 2.710 0.184; N -0.907 1.578 -0.881; C -0.871 2.495 -1.994; C 0.065 3.666 -1.714; C -0.436 1.743 -3.241; H -2.130 -0.296 4.209; H -1.233 -1.122 2.927; H -0.652 0.425 3.550; H -2.656 1.554 2.660; H -4.240 0.327 1.171; H -3.378 -1.177 1.506; H -4.248 -0.347 2.807; H -2.437 3.702 -0.017; H -3.586 2.499 -0.586; H -3.342 2.723 1.148; H -1.876 2.894 -2.179; H 0.087 4.362 -2.555; H 1.079 3.298 -1.544; H -0.243 4.215 -0.823; H 0.564 1.325 -3.097; H -1.119 0.920 -3.455; H -0.404 2.405 -4.108"}}, {"species": "HiPr-amd", "name": "N,N'-diisopropylacetamidine", "formula": "C8H18N2", "smiles": "CC(=NC(C)C)NC(C)C", "spin": "singlet"}], "run_times": ["search over shapes, conformers and spins, with the learned potential OrbMol-v2, 4 runs (3 to 55 atoms): 13 to 932 s each on 4 vCPUs (AMD EPYC).", "PBE0-D3(BJ) relaxations and vibrations, in the DFT code (55 atoms): 5,247 s on 32 vCPUs (AMD EPYC).", "single points in four functionals, with PBE0's charges and bond orders, in the DFT code, 2 runs (55 atoms): 834 to 886 s each on 32 vCPUs (AMD EPYC).", "PBE0-D3(BJ) relaxations and vibrations, in the DFT code (3 atoms): 7 s on 4 vCPUs (AMD EPYC).", "single points in four functionals, with PBE0's charges and bond orders, in the DFT code (3 atoms): 13 s on 4 vCPUs (AMD EPYC).", "PBE0-D3(BJ) relaxations and vibrations, in the DFT code, 2 runs (28 to 30 atoms): 95 to 1,617 s each on 16 vCPUs (AMD EPYC).", "single points in four functionals, with PBE0's charges and bond orders, in the DFT code, 2 runs (28 to 30 atoms): 60 to 505 s each on 16 vCPUs (AMD EPYC).", "search for the saddle point, with the learned potential OrbMol-v2 (58 atoms): 7,557 s on 4 vCPUs (AMD EPYC)."]}